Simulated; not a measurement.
{"material": "amorphous Al₆₃Si₂₁Sc₁₆ oxide", "family": "silicate, aluminate and oxynitride glasses", "design": {"Al": 63, "Mg": 0, "Sr": 0, "La": 0, "Y": 0, "Sc": 16, "Ta": 0, "Ti": 0, "nitrogen": 0}, "nominal_atomic_percent": {"Al": 24.18, "Si": 8.06, "Sc": 6.14, "O": 61.61}, "method": "A learned potential (a NEP fitted to r²SCAN) cooled 16 melts of about 400 atoms from 3442 K at 7 K/ps in LAMMPS. Anions were kept from pairing in the melts, and any percentage of N in the name is of the anions. The densities and neighbours are the potential's, at 300 K, over the 16 that stayed amorphous. The mean coordination counts the anions around a cation, which lie within 2.4 Å of Al, 2.75 Å of Sc and 2.1 Å of Si. The neighbours are counted in the same way. The rest are means over small cells, which the potential quenched faster. r²SCAN in the DFT code relaxed the atoms without spin, in a cell whose volume the potential had set, and HSE06 was run on the result. A gap lies between a cell's highest filled and lowest empty levels at Γ, so tail and defect states count. The formation energy is from the elements' crystals and O₂ and N₂ molecules, with no correction. The quench is many orders of magnitude faster than any real melt's, and the glass has no hydrogen or pores, so a deposited film may be denser or lighter. This composition may crystallise or unmix when it is really melted.", "check_against_measurements": {"summary": "This method's density was compared with 56 measurements on bulk silicate, aluminate and oxynitride glasses, of which 23 were new after the potential's last refit. It was 4% low on average and 11% low at worst, in the only glass with Ta, and a change between two glasses was off by 3.7% (root mean square). Only one glass had Ti, and every one with nitrogen also had Mg, Sr, Sc, Y or La. The number density is the same quantity over the known mean mass, so it has the same errors. No deposited film was compared, and nor was any gap, formation energy or coordination number.", "properties": {"density": {"bar": "met", "least_change_taken_as_resolved": "8%"}, "number density": {"bar": "met", "least_change_taken_as_resolved": "8%"}}}, "density_g_per_cm3": {"mean": 2.91, "standard_error": 0.011}, "atoms_per_nm3": {"mean": 81.855, "standard_error": 0.297}, "mean_coordination": {"mean": 4.552, "standard_error": 0.01}, "formation_energy_ev_per_atom": {"mean": -3.161, "standard_error": 0.008}, "r2scan_gap_ev": {"mean": 4.251, "standard_error": 0.115}, "hse06_gap_ev": {"mean": 5.456, "standard_error": 0.108}, "each_glass_density_g_per_cm3": [2.937, 2.892, 2.93, 2.925, 2.925, 2.882, 2.951, 2.954, 2.951, 2.954, 2.796, 2.891, 2.911, 2.84, 2.903, 2.919], "neighbours": {"Al": {"O": {"number": 4.407, "distance_angstrom": 1.82}}, "Sc": {"O": {"number": 5.832, "distance_angstrom": 2.173}}, "Si": {"O": {"number": 4.008, "distance_angstrom": 1.635}}}, "small_cells": {"asked": 6, "relaxed": 6, "with_hse06": 6, "whose_relaxation_ended_early": 0, "with_crystalline_order": 0}, "run_times": ["a learned potential's quench at 7 K/ps in LAMMPS, 4 melts to a run, 4 runs (399 to 401 atoms): 3,397 to 5,427 s each on 4 vCPUs (AMD EPYC, Intel Xeon).", "a learned potential's quench of 6 small cells in LAMMPS (78 atoms): 309 s on 4 vCPUs (AMD EPYC).", "r²SCAN relaxation, 6 runs (78 to 81 atoms): 14 to 43 s each on 16 vCPUs (AMD EPYC).", "r²SCAN single point, 6 runs (78 to 81 atoms): 5 to 9 s each on 16 vCPUs (AMD EPYC, Intel Xeon).", "HSE06 single point, 6 runs (78 to 81 atoms): 15 to 28 s each on 16 vCPUs (AMD EPYC, Intel Xeon)."]}